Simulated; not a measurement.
{"formula": "NaTlCeCl6", "space_group": "P-31c", "property": "electric field gradients and quadrupole couplings", "method": {"name": "r²SCAN+rVV10", "program": "dft", "known_error": "In our tests on 74 crystals, 83 quadrupole couplings of various elements lay typically 10% from the measured ones, and within 25% four times in five, though small ones can be far off."}, "notes": ["The gradients are for atoms at rest. Vzz is the tensor's principal value of largest size. A coupling is the size of eQVzz/h, for the isotope's tabulated quadrupole moment Q (Stone, IAEA, INDC(NDS)-0833, 2021).", "Spin–orbit coupling is left out, which can move the gradients at and beside Tl and Ce. In our tests it moved some heavy elements' by next to nothing, and Bi's in Bi₂Se₃ by over half.", "We haven't compared a gradient at Tl with measurement, so the known error doesn't cover it.", "The remaining notes are on the crystal's structure and ground state.", "Without spin–orbit coupling, the gap in r²SCAN+rVV10 of a halide of Tl or Pb is typically about 10% too narrow."], "values": {"sites": {"Na": {"Vzz_1e21_V_per_m2": 0.082, "asymmetry": 0.0, "isotope": "23Na", "quadrupole_coupling_size_MHz": 0.207, "highest_NQR_line_MHz": 0.103}, "Tl": {"Vzz_1e21_V_per_m2": 1.16, "asymmetry": 0.0}, "Ce": {"Vzz_1e21_V_per_m2": 0.44, "asymmetry": 0.0}, "Cl": {"Vzz_1e21_V_per_m2": 4.02, "asymmetry": 0.58, "Vzz_axis": "at 14° to its shortest bond (to Ce)", "isotope": "35Cl", "quadrupole_coupling_size_MHz": 7.94, "highest_NQR_line_MHz": 4.19}}}, "structure": {"cell": {"a": 7.074, "c": 12.886}, "sites": [["Na", "2c", "1/3", "2/3", 0.25], ["Tl", "2b", 0, 0, 0], ["Ce", "2d", "2/3", "1/3", 0.25], ["Cl", "12i", 0.015, 0.3772, 0.6329]], "relaxed_in": "r²SCAN+rVV10", "starting_structure": "a calculated one from the Alexandria database"}, "ground_state": {"method": "r²SCAN+rVV10", "program": "dft", "energy_above_hull_meV_per_atom": 36, "magnetic_order": "none"}, "notes_on_the_results": {"notes": ["By Löwdin's projections, Cl's p orbital along the axis of Vzz holds 1.72 electrons, and the two across it 1.85 each on average. These counts move charge from anions to cations, so they compare only between sites with like neighbours, and to about 0.03 electron. In our tests an imbalance of under 0.2 electron followed the gradient poorly."]}, "run_times": {"this_property": ["r²SCAN+rVV10 single point with electric field gradients (18 atoms, 75 k-points): 46 s on 4 vCPUs (AMD EPYC).", "r²SCAN+rVV10 single point (18 atoms, 75 k-points): 47 s on 4 vCPUs (AMD EPYC).", "Together these used 6.2 vCPU-minutes."]}}